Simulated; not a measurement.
{"formula": "SrNdCuS3", "space_group": "Pnma", "property": "surface energy and band edges", "of": {"face": "(1 0 1)", "termination": "Cu, with S at 0.31 Å and S at 0.92 Å beneath it as cut"}, "method": {"name": "r²SCAN on a slab, with HSE06 for the band edges that are marked so", "program": "our DFT code", "known_error": "In our tests on ten faces, ionisation energies were on average 0.4 eV off in HSE06 and 0.8 in r²SCAN, and up to 1.1 and 1.7 too low (MgO), and seven faces' affinities 0.3 and 0.4 eV off on average, and up to 0.9 and 1.2; the surface energy is untested."}, "notes": ["The band edges are the crystal's own, and leave out the face's states in the gap.", "The cut isn't flat, but goes round some atoms.", "The cut breaks 6.0 Sr–S (3.09 Å), 3.0 Cu–S (2.33 Å) and 3.0 Nd–S (2.85 Å) bonds per nm², besides 6.0 Nd–Cu (3.38 Å) contacts, for the two new faces together.", "The band edges leave out the 4f levels of Nd, which may really lie in the gap and set the ionisation energy or the affinity.", "The slab is bare and stoichiometric. A learned potential (PET-OMat) chose its cut and starting positions, from which r²SCAN relaxed it, with its middle held. A reconstruction may have been missed.", "The remaining notes are on the crystal's structure and ground state.", "Nd is calculated as trivalent, with its 4f electrons held in the core, so their moment and levels are left out. Its PAW file is pslibrary's, regenerated with an added f projector that was set by agreement with VASP.", "r²SCAN puts Cu's and Ag's filled d levels too high, so such a compound's gap is typically 0.6 to 1.1 eV too narrow, and can close."], "caution": "The crystal's structure or ground state is in some doubt; see the notes after the results.", "values": {"surface_energy_J_per_m2": 0.62, "ionisation_energy_eV": 5.73, "electron_affinity_eV": 4.31, "ionisation_energy_hse06_eV": 6.35, "electron_affinity_hse06_eV": 4.24, "gap_at_face_eV": 0.49, "filled_surface_states_above_valence_top_eV": 0.92, "tensile_surface_stress_averaged_over_directions_N_per_m": 0.2, "outer_atoms_move_out_from_slab_middle_A": {"Cu": -0.37}}, "structure": {"cell": {"a": 10.662, "b": 4.006, "c": 12.937}, "sites": [["Sr", "4c", 0.2089, 0.25, 0.0036], ["Nd", "4c", 0.4819, 0.25, 0.769], ["Cu", "4c", 0.2695, 0.25, 0.2772], ["S", "4c", 0.1098, 0.25, 0.3996], ["S", "4c", 0.2399, 0.25, 0.6745], ["S", "4c", 0.4502, 0.25, 0.379]], "relaxed_in": "r²SCAN", "starting_structure": "a calculated one from the Materials Project", "slab": {"atoms": 72, "thickness_A": 24.7, "surface_cell": {"a": 4.01, "b": 16.76, "gamma": 90.0}}}, "ground_state": {"method": "r²SCAN", "program": "our DFT code", "energy_above_hull_meV_per_atom": 0, "magnetic_order_without_4f_moments": "none"}, "notes_on_the_results": {"notes": ["The remaining notes are on the crystal's structure and ground state.", "Learned potentials relaxed some other structures of this formula and put them higher, and DFT didn't calculate them, so one may still be lower."]}, "run_times": {"this_property": ["The learned potential PET-OMat, first guess at the structure, which DFT may not use (24 atoms): 9 s on 4 vCPUs (AMD EPYC).", "The learned potential PET-OMat, screening and relaxations of candidate slabs, 3 runs (at most 128 atoms): from 53 s (1 face) to 6.0 min (14 faces) on 16 vCPUs (AMD EPYC), summing to 7.8 min.", "Our DFT code, r²SCAN relaxation in a fixed cell, 6 runs (cell with vacuum): from 20 s (24 atoms, 8 k-points, 6 steps) to 1.9 min (72 atoms, 12 k-points, 6 steps) on 16 vCPUs (AMD EPYC), summing to 4.5 min.", "Our DFT code, r²SCAN single point, 6 runs: from 14 s (24 atoms, 70 k-points) to 71 s (72 atoms, 14 k-points, cell with vacuum) on 16 vCPUs (AMD EPYC), summing to 3.0 min.", "Our DFT code, r²SCAN single point, 6 runs (24 atoms): from 18 s (3 k-points, cell with vacuum) to 35 s (10 k-points, cell with vacuum) on 4 vCPUs (AMD EPYC), summing to 2.6 min.", "Our DFT code, r²SCAN single point with band energies, 3 runs (bands at 21 k-points, cell with vacuum): from 48 s (48 atoms, 10 k-points) to 2.1 min (72 atoms, 14 k-points) on 16 vCPUs (AMD EPYC), summing to 3.9 min.", "Our DFT code, r²SCAN single point with band energies, 2 runs (24 atoms, bands at 1 k-point): 19 s (12 k-points) and 31 s (32 k-points) on 4 vCPUs (AMD EPYC).", "Our DFT code, HSE06 single point (24 atoms, 32 k-points): 3.2 min on 32 vCPUs (AMD EPYC).", "Our DFT code, HSE06 single point, 3 runs (cell with vacuum): from 2.6 min (24 atoms, 3 k-points) to 62 min (48 atoms, 4 k-points) on 16 vCPUs (AMD EPYC), summing to 72 min.", "Together these used 26 vCPU-hours.", "These runs were for 3 cuts of its faces together."]}}